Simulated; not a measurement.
{"formula": "Fe6Ge2C", "space_group": "P4/mmm", "property": "magnetocrystalline anisotropy and orbital moments", "method": {"name": "r²SCAN with spin–orbit coupling, in the projected form, by second variation, summed by tetrahedra, without the spins' canting", "program": "dft", "known_error": "On 20 ferromagnetic metals in our tests, given their measured structures and orders, it had the measured easy direction for 16 and the anisotropy constant within a factor of two for 10, but another order can reverse its sign. r²SCAN has no unique form for spins that can tilt. On 60 random magnets with small cells, in the DFT code but with smearing, older PAW data and coarser k-meshes, the spin–orbit part in its multicollinear form, which we trust less, differed from the projected form's by a median of 21%, and had the other sign for 6."}, "notes": ["In the calculated order, spins are parallel out to 2.50 Å, and opposed in all of the Fe2–Fe3 pairs at 2.74 Å and in none of the Fe3–Fe3 pairs at 3.18 Å. An element's sites are numbered as they come in the structure. The real crystal's pattern can be another.", "Spin–orbit coupling is added to the collinear state by second variation. In r²SCAN the spin moments within atomic spheres are Fe1 2.74, Fe2 −2.16, Fe3 2.45, C −0.04 μB.", "The anisotropy field is 2K/M, the magnetic hardness is √(K/μ₀M²), and the bound on the energy product is for a coercivity as large as that field.", "The anisotropy is for 0 K, and includes the dipolar energy. We haven't tested the orbital moments against measurements.", "The remaining notes are on the crystal's structure and ground state.", "r²SCAN puts the magnetic metals Cr, Fe and Co too low in energy beside many of their compounds, so one that has been made can seem unstable, most of all where that element is among its competing phases.", "r²SCAN can give a metal moments that are too large, or that the real one lacks, and can choose the wrong order."], "caution": "The crystal's structure or ground state is in some doubt; see the notes after the results.", "values": {"anisotropy_constant_MJ_per_m3": 0.16, "anisotropy_energy_meV_per_magnetic_atom": 0.017, "easy_axis": "c", "direction_is_clear_of_the_k_point_error": true, "anisotropy_field_T": 0.61, "magnetic_hardness_parameter": 0.68, "bound_on_the_energy_product_kJ_per_m3": 84, "spin_magnetisation_T": 0.65, "orbital_moments_μB": {"spins along c": {"Fe1": 0.062, "Fe2": 0.034, "Fe3": 0.063, "C": 0.005}, "spins along a": {"Fe1": 0.053, "Fe2": 0.067, "Fe3": 0.05, "C": -0.003}}}, "structure": {"cell": {"a": 3.856, "c": 7.067}, "sites": [["Fe", "2e", 0, 0.5, 0.5], ["Fe", "2f", 0, 0.5, 0], ["Fe", "2g", 0, 0, 0.275], ["Ge", "2h", 0.5, 0.5, 0.259], ["C", "1a", 0, 0, 0]], "relaxed_in": "r²SCAN", "starting_structure": "a calculated one from the Alexandria database"}, "ground_state": {"method": "r²SCAN", "program": "dft", "energy_above_hull_meV_per_atom": 155, "magnetic_order": "ferrimagnetic", "kind_of_order_is_decided_in_this_method": false}, "notes_on_the_results": {"notes": ["The easy axis is c. Spins at right angles to it, along a, cost 0.0172 meV per magnetic atom more, so K = 0.157 MJ/m³, to within about 0.015 from the k-points and how they are summed.", "In meV per magnetic atom, the energy along a less that along c is made of +0.098 from spin–orbit coupling in second variation with smearing, +0.000 from removing the smearing and −0.080 from the dipolar fields between the atoms (without a sample's shape). Half the change in each element's spin–orbit energy is Fe +0.072, Ge +0.024, C +0.000. That splits what two elements cause together equally between them, and would add up to the first part if second order were exact.", "Orbital moments are means over a site's atoms, projected on orthogonalised (Löwdin) atomic orbitals, in second variation, and positive where parallel to the atom's spin.", "The dipolar part is summed over the spin density of the run without spin–orbit coupling. It leaves out each atom's field on itself, taking an atom to be all the points that lie nearest to it.", "In its projected form, r²SCAN sees the spin density only along the direction that is being tested, so a tilt of the spins away from that direction has no exchange field. Symmetry lets the spins cant when they lie along some of these directions. The projected form leaves out the energy of that canting, which can exceed the whole anisotropy, and reverse its sign.", "By the DFT code's own check, the state without spin–orbit coupling may be unstable. No lower one was sought, and it could have another anisotropy.", "The finest k-mesh has 3,456 points. The directions' energies are summed on it by tetrahedra, which have no smearing but converge more slowly with the k-mesh. The density, the spin and orbital moments and the elements' shares have a Gaussian smearing of 0.1 eV. The PAW data and the cutoff, of 561 eV, are the defaults of the DFT code.", "The remaining notes are on the crystal's structure and ground state.", "The magnetic order is undecided, since the lowest states are too close to rank with confidence."]}, "run_times": {"this_property": ["r²SCAN single point (9 atoms, 432 k-points, spin-polarised): 19 s on 4 vCPUs (Intel Xeon).", "NumPy and SciPy, dipolar sum over the spin density: 5 s on 4 vCPUs (Intel Xeon).", "r²SCAN single point with force-theorem magnetic anisotropy, continued from the converged state (9 atoms, 432 k-points, 3,456-point k-mesh for the non-self-consistent bands, spin-polarised): 2.8 min on 4 vCPUs (Intel Xeon).", "Together these used 13 vCPU-minutes."]}}